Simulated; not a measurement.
{"formula": "NaMgRhH6", "space_group": "F-43m", "property": "effective masses", "method": {"name": "r²SCAN without spin–orbit coupling or phonons, as the bare bands' conductivity masses, averaged over each edge's carriers at 300 K", "program": "The DFT code and BoltzTraP2 26.3.1", "known_error": "We have no test on the edges of a gap that may lie between d levels, whose masses depend strongly on the functional."}, "notes": ["The distance to the next band is the least at one k-point, among the states within 0.1 eV of the edge.", "Coordinates of k are in the reciprocal axes of the conventional cell.", "The remaining notes are on the crystal's structure and ground state.", "The gap in r²SCAN is typically 20 to 30% too narrow, by our tests."], "values": {"electron_mass_mₑ": 0.5, "electron_density_of_states_mass_mₑ": 1.1, "effective_density_of_conduction_states_at_300_K_per_cm3": 3e+19, "conduction_bottom_at": "X", "distance_to_the_next_conduction_band_eV": 2.71, "hole_mass_mₑ": 0.93, "hole_density_of_states_mass_mₑ": 6.5, "effective_density_of_valence_states_at_300_K_per_cm3": 4.2e+20, "valence_top_at": "near k = (0.41, 0.41, 0)", "distance_to_the_next_valence_band_eV": 0.0}, "structure": {"cell": {"a": 6.796}, "sites": [["Na", "4a", 0, 0, 0], ["Mg", "4b", 0.5, 0.5, 0.5], ["Rh", "4c", 0.25, 0.25, 0.25], ["H", "24g", 0.0086, 0.25, 0.25]], "relaxed_in": "r²SCAN", "starting_structure": "a calculated one, made by putting other elements into a structure from the Materials Project or the Crystallography Open Database and relaxing it with the learned potential PET-OMat"}, "ground_state": {"method": "r²SCAN", "program": "dft", "energy_above_hull_meV_per_atom": 0, "magnetic_order": "none"}, "run_times": {"this_property": ["r²SCAN single point with band energies, 6 runs (9 atoms, 5×5×5 k-mesh): from 3 s (bands at 35 k-points) to 7 s (bands at 320 k-points) on 4 vCPUs (AMD EPYC), summing to 32 s.", "BoltzTraP2, band interpolation and Boltzmann transport (9 atoms, 3 bands, 481 irreducible k-points): 25 s on 4 vCPUs (Intel Xeon).", "Together these used 3.8 vCPU-minutes."]}}